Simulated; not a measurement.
{"formula": "La5Sb2As2", "space_group": "Cmce", "property": "electric field gradients and quadrupole couplings", "method": {"name": "r²SCAN+rVV10", "program": "dft", "known_error": "In our tests on 74 crystals, 83 quadrupole couplings of various elements lay typically 10% from the measured ones, and within 25% four times in five, though small ones can be far off."}, "notes": ["The gradients are for atoms at rest. Vzz is the tensor's principal value of largest size. A coupling is the size of eQVzz/h, for the isotope's tabulated quadrupole moment Q (Stone, IAEA, INDC(NDS)-0833, 2021). A site's number counts its element's sites in the structure's order.", "Spin–orbit coupling is left out, which can move the gradients at and beside Sb. In our tests it moved some heavy elements' by next to nothing, and Bi's in Bi₂Se₃ by over half."], "caution": "Some of these results are doubtful; see the notes after them.", "structure": {"cell": {"a": 15.898, "b": 8.278, "c": 8.388}, "sites": [["La", "4a", 0, 0, 0], ["La", "16g", 0.1297, 0.1594, 0.3425], ["Sb", "8d", 0.2015, 0, 0], ["As", "8f", 0, 0.1485, 0.6476]], "relaxed_in": "r²SCAN+rVV10", "starting_structure": "a calculated one from the Alexandria database"}, "values": {"sites": {"La1": {"Vzz_1e21_V_per_m2": -3.73, "asymmetry": 0.08, "isotope": "139La", "quadrupole_coupling_size_MHz": 18.6, "highest_NQR_line_MHz": 3.97}, "La2": {"Vzz_1e21_V_per_m2": 7.6, "asymmetry": 0.53, "isotope": "139La", "quadrupole_coupling_size_MHz": 37.9, "highest_NQR_line_MHz": 7.87}, "Sb": {"Vzz_1e21_V_per_m2": -7.53, "asymmetry": 0.85, "isotope": "121Sb", "quadrupole_coupling_size_MHz": 98.9, "highest_NQR_line_MHz": 26.8}, "As": {"Vzz_1e21_V_per_m2": -1.3, "asymmetry": 0.0, "Vzz_axis": "towards a neighbouring La", "isotope": "75As", "quadrupole_coupling_size_MHz": 9.79, "highest_NQR_line_MHz": 4.89}}}, "ground_state": {"method": "r²SCAN+rVV10", "program": "dft", "energy_above_hull_meV_per_atom": 88, "magnetic_order": "none"}, "notes_on_the_results": {"notes": ["Among the atoms of As, Vzz lies along 2 different directions.", "By Löwdin's projections, As's p orbital along the axis of Vzz holds 1.30 electrons, and the two across it 1.28 each on average. These counts move charge from anions to cations, so they compare only between sites with like neighbours, and to about 0.03 electron. In our tests an imbalance of under 0.2 electron followed the gradient poorly.", "At La1, La2 and Sb, a coarser mesh of k-points may change the gradient by up to a quarter, or by 0.04 × 10²¹ V/m² where it is small.", "Where the asymmetry is near 1, Vzz's sign and axis say little."]}, "run_times": {"this_property": ["r²SCAN+rVV10 single point with electric field gradients, 2 runs (18 atoms): 35 s (180 k-points) and 44 s (320 k-points) on 16 vCPUs (Intel Xeon).", "r²SCAN+rVV10 single point (18 atoms, 180 k-points): 70 s on 16 vCPUs (Intel Xeon).", "Together these used 40 vCPU-minutes."]}}